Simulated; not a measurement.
{"formula": "ZrAs2", "space_group": "Pnma", "property": "Bader charges", "method": {"name": "r²SCAN, with Bader's analysis of the density", "program": "our DFT code", "known_error": "In our tests on over 100 crystals, our DFT code's and VASP's mean charges of an element differed by 0.01 e in the median, and by about 0.3 e at most, in perchlorates, where our DFT code's match a calculation with all the electrons."}, "notes": ["Sites are numbered by element in the order of the structure's list, and are given only where an element's atoms differ by 0.05 e or more.", "A Bader charge is not an oxidation state: in a salt it's usually smaller, and in an alloy it also counts how the atoms share the space.", "Our own script averages the atoms' charges, and gives any maximum of the density on a bond between two like atoms of a non-metal or metalloid to those atoms.", "Electrons between the atoms, as in an electride, count as an atom's unless the density has a maximum there."], "caution": "The crystal's structure or ground state is in some doubt; see the notes after the results.", "values": {"mean_charges_e": {"Zr": 1.71, "As": -0.86}, "charges_of_unlike_sites_e": {"As1": -1.12, "As2": -0.59}, "mean_basin_volumes_Å3": {"Zr": 13.7, "As": 21.9}}, "structure": {"cell": {"a": 6.831, "b": 3.714, "c": 9.087}, "sites": [["Zr", "4c", 0.225, 0.25, 0.1612], ["As", "4c", 0.0844, 0.25, 0.8514], ["As", "4c", 0.1179, 0.25, 0.458]], "relaxed_in": "r²SCAN", "starting_structure": "a measured one from the Crystallography Open Database"}, "ground_state": {"method": "r²SCAN", "program": "our DFT code", "energy_above_hull_meV_per_atom": 0, "magnetic_order": "none"}, "notes_on_the_results": {"notes": ["The remaining notes are on the crystal's structure and ground state.", "Learned potentials relaxed some other structures of this formula and put them higher, and DFT didn't calculate them, so one may still be lower."]}, "run_times": {"this_property": ["Our DFT code, r²SCAN single point with Bader charges (12 atoms, 396 k-points): 15 s on 16 vCPUs (Intel Xeon)."]}}